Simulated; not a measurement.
{"property": "migration barrier of a dopant or an impurity", "host": "LiTaO3", "host_structure": "rhombohedral", "guest": "Ti", "defect": "interstitial Ti", "charge": 4, "unpaired_electrons": 0, "choice_of_charge": "A rough first look in r²SCAN tried the charges +4, +3 and +2. This one was taken as the lowest of those over part of the gap. It needn't be the stable one at a given Fermi level.", "definition": "The highest point of the lowest path that was found on which the guest can travel without end in at least one direction, counted from the defect's lowest form (a form is a relaxed local minimum), at a fixed charge and spin. As for diffusion in equilibrium, the path needn't pass through that form, though a guest that starts there has to get out of it first. The guest may take a host atom's site while that atom stays beside it (within 3.3 Å for the lowest form, unless the path has a lower one, and about 4.7 Å on the way, or 0.3 Å more in the larger cell). It leaves out the energy to form the defect, and any trapping at others.", "method": "Plane-wave PAW DFT in our DFT code, on the host's r²SCAN lattice, with the supercell fixed and all atoms free. Forms were relaxed from many starts and joined by climbing-image elastic bands, in r²SCAN at 420 eV, in 80 sites with one mean-value k-point. The search then went on from its low forms and hops in 250 sites with the Γ point. In all it took 244 relaxations and 204 bands in r²SCAN. r²SCAN's barrier is from single points on the deciding structures, at 520 eV with one mean-value k-point. HSE06's adds to each of those the change from r²SCAN to HSE06 in the 80-site cell, where both relaxed the forms and the bands. HSE06 had no search of its own. The barrier has no spin polarisation. Single points at 420 eV, with the searches' k-points, then tested the lowest form and the highest saddle against r²SCAN's triplet and, if that lay under 2.5 eV above, against a start with opposite spins. Warnings about magnetism can come from those. A charged cell has a uniform background, and no correction, which would nearly cancel in a barrier. There is no zero-point, thermal, spin–orbit or added dispersion term.", "known_errors": "Against measured barriers of interstitials, r²SCAN missed 13 in covalent semiconductors, mostly silicon, by 0.11 eV on average (at worst 0.75 too low); 5 of H, Li and He in TiO₂, SnO₂ and In₂O₃ by 0.42 eV on average (at worst 1.15 too low); and 10 loosely measured ones, most in nitrides, by 0.43 eV on average (at worst 1.15 too low). HSE06 did about as well. None was of a halogen or in HfO₂, ZrO₂ or Al₂O₃, and a measured barrier can include trapping or be along a harder direction. The search can miss a lower form or path. A second one, with other random starts and twice the effort, moved 3 of 97 barriers by over 0.1 eV. VASP, on the same structures, came within 0.02 eV of 18 r²SCAN barriers of closed-shell defects in hosts with a gap, on average, and 0.11 at worst.", "migration_barrier_eV": {"r2SCAN": 3.44, "HSE06": 3.4}, "r2SCAN_barrier_is_for_travel": "in all three dimensions", "directions": {"about": "These are r²SCAN's as relaxed, and those by extent count from form A. Directions and planes are in the conventional cell, and stand for their equivalents, which together may span more dimensions than one path does. All but the lowest had a lighter search, and so are upper bounds.", "r2SCAN_barriers_by_extent_of_travel_eV": {"in all three dimensions": 3.44}, "if_it_never_rests_on_a_host_site": {"r2SCAN_barrier_eV": 3.45, "from_a_form_whose_r2SCAN_energy_is_eV": 0.94, "which_is": "Ti between the sites. Nearest to the guest are 6 O at 1.95 to 1.96 Å and 1 Li at 2.30 Å."}}, "path": {"about": "Structures and energies here are r²SCAN's as relaxed, before the final single points, and energies count from form A. A letter stands for all of a form's copies by symmetry, and a hop may be taken either way. Up to five of the lowest forms are listed, with those on the path. Other atoms than those named may lie well off their sites.", "forms": {"A": {"r2SCAN_energy_eV": 0.0, "is": "Ti on a site of Li, with a displaced Li atom 3.0 Å from it. Nearest to the guest are 6 O at 1.89 to 2.11 Å."}, "B": {"r2SCAN_energy_eV": 0.4, "is": "Ti between the sites, with a displaced Li atom 3.6 Å from it. Nearest to the guest are 6 O at 1.89 to 2.10 Å."}, "C": {"r2SCAN_energy_eV": 0.91, "is": "Ti 0.3 Å from a site of Ta, with a displaced Li atom 2.5 Å from it, and a host atom on another element's site. Nearest to the guest are 6 O at 1.82 to 2.25 Å."}, "D": {"r2SCAN_energy_eV": 0.94, "is": "Ti between the sites. Nearest to the guest are 6 O at 1.95 to 1.96 Å and 1 Li at 2.30 Å."}, "E": {"r2SCAN_energy_eV": 0.97, "is": "Ti 0.4 Å from a site of Ta, with a displaced Li atom 2.9 Å from it, and a host atom on another element's site. Nearest to the guest are 3 O at 1.82 to 1.85 Å and 3 O at 2.12 to 2.22 Å."}, "F": {"r2SCAN_energy_eV": 0.98, "is": "Ti 0.4 Å from a site of Li, with a displaced Li atom 2.2 Å from it. Nearest to the guest are 6 O at 1.95 to 1.96 Å and 1 Li at 2.25 Å."}}, "hops": [{"hop": 1, "between": ["A", "B"], "largest_moves": "Ti by 1.4 Å", "r2SCAN_energies_along_it_eV": [0.0, 0.22, 0.94, 1.3, 0.95, 0.5, 0.42, 0.4]}, {"hop": 2, "between": ["D", "B"], "largest_moves": "Li by 2.9 Å", "r2SCAN_energies_along_it_eV": [0.94, 1.17, 1.36, 1.27, 0.96, 0.69, 0.48, 0.4]}, {"hop": 3, "between": ["D", "F"], "largest_moves": "Ti by 3.0 Å and Li by 1.8 Å", "r2SCAN_energies_along_it_eV": [0.94, 1.01, 1.21, 1.84, 2.48, 2.93, 3.44, 2.38, 1.36, 0.98], "is_the_highest": true}], "a_sequence_of_hops_that_repeats": [1, 2, 3, 3, 2, 1], "at_the_highest_saddle": "Nearest to the guest are 3 O at 1.82 to 1.84 Å and 2 O at 2.15 to 2.18 Å.", "in_HSE06": "Its value is from another path than this one, which comes close in r²SCAN."}, "r2SCAN_as_relaxed_by_sites_in_the_supercell_eV": {"80": 3.46, "250": 3.44, "80, for the larger cell's form and saddle": 3.46}, "structures": {"about": "The cells are the host's r²SCAN ones. The atoms are those within 4.5 Å of the guest, in Å from it, as r²SCAN relaxed them. The saddle needn't lie beside the lowest form.", "space_group": "R3c (161)", "conventional_cell_ang": [[5.137, 0.0, 0.0], [-2.568, 4.449, 0.0], [0.0, 0.0, 13.802]], "supercell_ang": [[0.0, 0.0, -13.802], [0.0, 14.829, 4.601], [12.842, 7.414, -4.601]], "lowest_form": ["Ti 0.00 0.00 0.00", "O 0.85 1.52 0.72", "O 0.84 -1.54 0.70", "O -1.76 -0.01 0.71", "O 1.47 -0.16 -1.45", "O -0.62 1.35 -1.44", "O -0.87 -1.27 -1.44", "Ta -0.01 0.00 -3.00", "Li -0.05 -2.99 -0.60", "Ta 2.65 -1.55 -0.59", "Ta -0.01 3.07 -0.59", "Ta -2.70 -1.52 -0.58", "O 3.17 -0.06 0.74", "O -1.61 -2.75 0.73", "O -1.57 2.80 0.74", "O 1.62 0.20 3.04", "O -1.02 1.33 3.05", "O -0.69 -1.52 3.08", "Ta 2.65 1.47 1.78", "Ta -2.62 1.58 1.76", "Ta -0.10 -3.05 1.95", "Li 2.56 1.49 -2.20", "Li -2.59 1.49 -2.20", "O 1.79 -2.98 -1.55", "Li 2.58 -1.48 2.47", "Li -0.03 2.99 2.46", "O 1.62 3.16 -1.56", "O -3.56 -0.16 -1.55", "Li -2.62 -1.49 2.48", "Li 0.03 -3.01 -2.67", "Ta -0.01 0.03 4.03", "O 0.97 1.33 -3.85", "O -1.67 0.19 -3.84", "O 0.64 -1.53 -3.88", "O 3.43 -2.75 0.76", "O 0.64 4.36 0.76", "O 0.59 -4.38 0.70", "O -4.11 -1.62 0.78"], "highest_saddle": ["Ti 0.00 0.00 0.00", "O 0.46 1.10 -1.37", "O -0.77 -0.72 1.51", "O 0.26 -1.58 -0.91", "O -0.52 1.86 0.94", "O -1.98 -0.48 -0.78", "O 1.85 0.92 1.04", "Li 1.27 -0.72 2.09", "Li -1.62 1.08 -1.96", "Ta -1.68 -2.22 0.02", "Ta 1.18 2.63 -0.13", "Ta 1.19 -0.54 -2.62", "O 2.67 -0.67 -1.22", "Ta -1.63 0.99 2.37", "O 2.08 -2.20 1.22", "O -0.52 -0.37 -3.45", "O -0.56 -3.35 1.15", "O -3.17 1.16 1.27", "O 0.07 0.78 3.54", "O -2.41 2.68 -1.10", "Li -1.47 -2.00 3.08", "O 0.08 3.81 -1.08", "O 2.75 2.64 -1.12", "O -3.13 -2.16 1.22", "O 0.50 -2.03 3.48", "Li 1.07 -3.55 -1.78", "Ta 3.61 -1.99 -0.20", "Li 1.06 2.45 3.15", "O 2.09 0.82 -3.51", "Li -4.10 -0.46 0.60", "Li 3.68 0.97 -1.80", "Li -1.56 3.94 0.44", "O -0.88 2.39 -3.42", "Ta 3.59 0.92 2.12", "O -2.19 -3.52 -1.17", "Ta 1.11 -3.55 2.19", "O 2.61 -0.31 3.42", "O -2.44 -0.34 3.55", "O 1.71 3.83 1.25", "O 1.76 -2.10 -3.46", "O 4.25 -0.58 1.16"]}, "warnings_in_any_run_including_those_set_aside": {"cutoff_below_recommended": "The cutoff of 420 eV is below the recommended 500 eV.", "changed_orbitals": "An atom's p, d or f electrons moved to other orbitals or atoms between two SCF runs.", "changed_spin": "The magnetic moment of an atom or the cell changed by 0.3 Bohr magnetons between two SCF runs.", "neb_end_point": "The first end point is at least 0.605 eV higher than another geometry on the same side of the energy maximum, so the barrier from this end point is underestimated.", "neb_electronic_states": "The barrier may be based on energies from two different electronic states.", "barrier_in_doubt": "The path is highest at an end point, so it has no barrier, to the accuracy of force_tolerance.", "lost_moment": "An atom or the cell lost its initial magnetic moment."}, "run_times": ["a first look at one charge, with several r²SCAN relaxations side by side, in our DFT code (81 atoms): 485 s on 16 vCPUs (AMD EPYC).", "a stretch of the search, which is many r²SCAN relaxations and elastic bands, in our DFT code, 5 runs (81 to 251 atoms): 2,944 to 7,362 s each on 16 vCPUs (AMD EPYC).", "r²SCAN single point, in our DFT code, 2 runs (81 atoms): 18 to 20 s each on 16 vCPUs (AMD EPYC).", "r²SCAN single point, at the higher cutoff and on the finer mesh, in our DFT code, 3 runs (251 atoms): 53 to 62 s each on 16 vCPUs (AMD EPYC).", "relaxations in r²SCAN and then in HSE06, in our DFT code (81 atoms): 65 s on 16 vCPUs (AMD EPYC).", "elastic bands in r²SCAN and then in HSE06, with their ends' relaxations, in our DFT code, 2 runs (81 atoms): 394 to 595 s each on 16 vCPUs (AMD EPYC).", "HSE06 single point, in our DFT code (81 atoms): 37 s on 16 vCPUs (AMD EPYC).", "r²SCAN single points that test a closed shell against spin-polarised states, in our DFT code, 3 runs (81 to 251 atoms): 42 to 162 s each on 16 vCPUs (AMD EPYC)."]}